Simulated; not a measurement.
{"formula": "CdAlBiTe", "space_group": "R3m", "property": "band gap under pressure", "method": {"name": "r²SCAN+rVV10, from cells of slightly less and more volume with the shape and atoms relaxed, at 0 K", "program": "dft", "known_error": "In our tests of r²SCAN on nine mostly stiff crystals without moments, the gap's dE/d ln V was on average 1.0 eV from the measured one and its dE/dP 7 meV per GPa, though a soft crystal's error per GPa can be many times that."}, "notes": ["The remaining notes are on the crystal's structure and ground state.", "Without spin–orbit coupling, the gap in r²SCAN+rVV10 of a compound of Pb, Bi or Po can be far wider than the real one, as it is in PbTe and Bi₂Te₃.", "With spin–orbit coupling a gap in r²SCAN+rVV10 is usually too narrow, so it needn't be nearer the real one than the gap without."], "caution": "Some of these results are doubtful; see the notes after them.", "values": {"gap_slope_with_pressure_meV_per_GPa": 121, "gap_slope_with_log_volume_eV": -5.35, "least_direct_gap_slope_with_log_volume_eV": -5.35, "hydrostatic_bulk_modulus_GPa": 44.3}, "structure": {"cell": {"a": 4.522, "c": 22.387}, "sites": [["Cd", "3a", 0, 0, 0], ["Al", "3a", 0, 0, 0.4989], ["Bi", "3a", 0, 0, 0.1271], ["Te", "3a", 0, 0, 0.6175]], "relaxed_in": "r²SCAN+rVV10", "starting_structure": "a calculated one, made by putting other elements into a structure from the Materials Project or the Crystallography Open Database and relaxing it with the learned potential PET-OMat"}, "ground_state": {"method": "r²SCAN+rVV10", "program": "dft", "energy_above_hull_meV_per_atom": 13, "band_gap_eV": 0.44, "band_gap_with_spin_orbit_eV": 0.0, "magnetic_order": "none"}, "notes_on_the_results": {"notes": ["With 2% less and more volume (steps of 0.02 in ln V), and the shape and atoms relaxed, the pressure changes by +0.93 and −0.84 GPa, which is a bulk modulus of 44.3 GPa. Each 1% of volume changes a by 0.35% and c by 0.30%.", "The r²SCAN+rVV10 gap changes by +108 meV when squeezed and by −106 meV when stretched, so dE/d ln V is −5.35 eV and dE/dP is 120.8 meV per GPa.", "The gap stays direct, so the least direct gap has nearly the same slope.", "Spin–orbit coupling closes the gap in r²SCAN+rVV10, so these values, which leave it out, may be far off."]}, "run_times": {"this_property": ["r²SCAN+rVV10 relaxation in a fixed cell, 5 runs (4 atoms, 256 k-points): from 14 s (1 step) to 46 s (5 steps) on 4 vCPUs (AMD EPYC), summing to 2.4 min.", "r²SCAN+rVV10 single point with band energies, 3 runs (4 atoms, 196 k-points, bands at 39 k-points): 9 to 10 s each on 4 vCPUs (AMD EPYC), summing to 29 s.", "Together these used 12 vCPU-minutes."]}}